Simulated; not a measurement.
{"formula": "SrO2", "space_group": "P4_2/mnm", "property": "orbital make-up of the electronic states", "method": {"name": "r²SCAN, with Löwdin's projections of the states", "program": "our DFT code", "known_error": "In our tests on 61 crystals, our DFT code and VASP agreed within 0.05 eV on a centre and 1 point on a share nine times in ten, but another choice of orbitals often changes a share by 10 to 60% of itself, and typically moves a centre by 0.1 eV, or by 0.3 for an early metal's d and 0.7 for a metal's p."}, "notes": ["Our DFT code projects the states on free atoms' orbitals, made orthogonal by Löwdin's method, and our own script averages over energy, so counts and shares are approximate.", "A shell's centre is the mean energy of the middle 80% of its filled states, over all its element's atoms, and its marks are the means around their 10% and 90% points. Its count includes its share of the bonds, so a formally empty shell has one too.", "What a shell has below the lowest energy that is counted, as in the 2s bands of N, O and F, is left out, so its count can be short.", "Energies are from the valence-band top, and states are counted down to −12 eV. A shell may have gaps between its marks, so its centre is a mean and needn't be a level. Weight in a distant band can pull a mark far out, and the centre too.", "The shares of the highest filled and the lowest empty state are means over any states that are degenerate with them. Those within 0.3 eV can differ, since a flatter band nearby can outweigh that state.", "The rest of the states lies in shells that aren't named, such as most elements' outer s, or in no orbital, as between the atoms. Most metals' empty p shells aren't projected on, so their neighbours' counts and shares take in part of that weight.", "The empty d shell of Sr is projected on for the shares, and not for the counts.", "The d shell of Sr is wide enough to take in part of the neighbours' states, so its weight in the filled states can be too high.", "The remaining notes are on the crystal's structure and ground state.", "The gap in r²SCAN is typically 20 to 30% too narrow, by our tests."], "caution": "The crystal's structure or ground state is in some doubt; see the notes after the results.", "structure": {"cell": {"a": 4.335, "c": 4.87}, "sites": [["Sr", "2a", 0, 0, 0], ["O", "4f", 0.381, 0.381, 0]], "relaxed_in": "r²SCAN", "starting_structure": "a calculated one from the Open Quantum Materials Database"}, "values": {"filled_shells": {"O 2p": {"electrons_per_atom": 4.6, "centre_eV": -3.26, "lower_mark_eV": -5.8, "upper_mark_eV": -0.4}}, "shares_within_0.3_eV_of_the_valence_band_top_percent": {"O 2p": 97, "Sr 4d": 1, "the rest": 1}, "shares_within_0.3_eV_of_the_conduction_band_bottom_percent": {"O 2p": 55, "Sr 4d": 16, "the rest": 29}, "shares_of_the_highest_filled_state_percent": {"O 2p": 99, "Sr 4d": 1, "the rest": 1}, "shares_of_the_lowest_empty_state_percent": {"O 2p": 55, "Sr 4d": 10, "the rest": 35}}, "ground_state": {"method": "r²SCAN", "program": "our DFT code", "energy_above_hull_meV_per_atom": 84, "magnetic_order": "none"}, "notes_on_the_results": {"notes": ["The remaining notes are on the crystal's structure and ground state.", "The crystal lies 84 meV per atom above another structure of this formula, one from OQMD in space group C2/c.", "Another structure of this formula, a measured one (COD 1010114) in space group I4/mmm, lies 74 meV per atom below the crystal."]}, "run_times": {"this_property": ["Our DFT code, r²SCAN single point with density of states, 2 runs (6 atoms, 180 k-points, 2,028-point k-mesh for the density of states): 11 to 12 s each on 4 vCPUs (AMD EPYC).", "Of these, the runs added for the analysis of the shells (methods run: r²SCAN) used 44 vCPU-seconds.", "Of these, the runs added for the analysis of the band edges (methods run: r²SCAN) used 48 vCPU-seconds.", "A calculation may also rest on runs that weren't added for it."]}}